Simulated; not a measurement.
{"formula": "Pd3Pt2Bi2", "space_group": "C2/m", "property": "band gap", "method": {"name": "HSE06, without phonons or spin–orbit coupling", "program": "dft", "known_error": "In our tests HSE06 closed several narrow gaps, of up to 0.3 eV, and an optical one of 0.75 eV. A zero can also be false where the real crystal has a lower symmetry."}, "values": {"band_gap_eV": 0.0, "band_gap_with_spin_orbit_eV": null}, "structure": {"cell": {"a": 10.891, "b": 4.29, "c": 6.1, "beta": 111.2}, "sites": [["Pd", "2a", 0, 0, 0], ["Pd", "4i", 0.3383, 0, 0.0735], ["Pt", "4i", 0.1264, 0, 0.6406], ["Bi", "4i", 0.3878, 0, 0.6623]], "relaxed_in": "r²SCAN", "starting_structure": "a calculated one from the Alexandria database"}, "ground_state": {"method": "r²SCAN", "program": "dft", "energy_above_hull_meV_per_atom": 72, "band_gap_eV": 0.0, "band_gap_with_spin_orbit_eV": 0.0, "magnetic_order": "none"}, "notes_on_the_results": {"notes": ["HSE06 with spin–orbit coupling wasn't run, since so plain a metal would have no gap with it either."]}, "run_times": {"this_property": ["HSE06 single point with band energies (7 atoms, 135 k-points, bands at 11 k-points): 50 s on 16 vCPUs (Intel Xeon)."]}}